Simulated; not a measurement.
{"formula": "YNiGa6", "space_group": "P4/mmm", "property": "Bader charges", "method": {"name": "r²SCAN, with Bader's analysis of the density", "program": "our DFT code", "known_error": "In our tests on over 100 crystals, our DFT code's and VASP's mean charges of an element differed by 0.01 e in the median, and by about 0.3 e at most, in perchlorates, where our DFT code's match a calculation with all the electrons."}, "notes": ["Sites are numbered by element in the order of the structure's list, and are given only where an element's atoms differ by 0.05 e or more.", "A Bader charge is not an oxidation state: in a salt it's usually smaller, and in an alloy it also counts how the atoms share the space.", "Our own script averages the atoms' charges, and gives any maximum of the density on a bond between two like atoms of a non-metal or metalloid to those atoms.", "Electrons between the atoms, as in an electride, count as an atom's unless the density has a maximum there."], "structure": {"cell": {"a": 4.159, "c": 7.967}, "sites": [["Y", "1a", 0, 0, 0], ["Ni", "1b", 0, 0, 0.5], ["Ga", "2h", 0.5, 0.5, 0.1486], ["Ga", "4i", 0, 0.5, 0.3362]], "relaxed_in": "r²SCAN", "starting_structure": "a calculated one from the Alexandria database"}, "values": {"mean_charges_e": {"Y": 1.65, "Ni": -0.61, "Ga": -0.17}, "charges_of_unlike_sites_e": {"Ga1": -0.67, "Ga2": 0.08}, "mean_basin_volumes_Å3": {"Y": 16.9, "Ni": 14.3, "Ga": 17.7}}, "ground_state": {"method": "r²SCAN", "program": "our DFT code", "energy_above_hull_meV_per_atom": 20, "magnetic_order": "none"}, "run_times": {"this_property": ["Our DFT code, r²SCAN single point with Bader charges (8 atoms, 648 k-points): 24 s on 4 vCPUs (AMD EPYC)."]}}